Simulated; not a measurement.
{"formula": "TaNi9Sb2", "space_group": "P4/mmm", "property": "electric field gradients and quadrupole couplings", "method": {"name": "r²SCAN", "program": "our DFT code", "known_error": "In our tests on 74 crystals, none a known magnet or with a U, 83 quadrupole couplings lay typically 10% from the measured ones, but small ones can be far off, and in four salts with nearly degenerate d orbitals Fe's Mössbauer splittings were mostly 1.6 to 3 times too large."}, "notes": ["The gradients are for atoms at rest. Vzz is the tensor's principal value of largest size. A coupling is the size of eQVzz/h, for the isotope's tabulated quadrupole moment Q (Stone, IAEA, INDC(NDS)-0833, 2021). A site's number counts its element's sites in the structure's order.", "Spin–orbit coupling is left out, which can move the gradients at and beside Ta and Sb. In our tests it moved some heavy elements' by next to nothing, and Bi's in Bi₂Se₃ by over half.", "The gradient at Ni1, Ni2, Ni3 and Ni4 is less sure than the known error says. In our repeats of gradients over 0.3 × 10²¹ V/m² that passed our other checks, our DFT code's and VASP's sizes differed by over a quarter at 17 of 48 sites of Ni and 12 of 44 of Ir, against 4% of all others.", "The gradients are those of the magnetic state, whose order, uneven filling of the orbitals or slight distortion can give a site a gradient or an asymmetry that the structure's symmetry forbids. Where it makes a site's atoms differ, the largest is given. An NQR line leaves out the hyperfine field of that order, which would split it."], "caution": "Some of these results are doubtful; see the notes after them.", "structure": {"cell": {"a": 3.668, "c": 11.089}, "sites": [["Ta", "1a", 0, 0, 0], ["Ni", "1c", 0.5, 0.5, 0], ["Ni", "2e", 0, 0.5, 0.5], ["Ni", "2h", 0.5, 0.5, 0.3288], ["Ni", "4i", 0, 0.5, 0.1593], ["Sb", "2g", 0, 0, 0.333]], "relaxed_in": "r²SCAN", "starting_structure": "a calculated one from the Alexandria database"}, "values": {"sites": {"Ta": {"Vzz_1e21_V_per_m2": 4.56, "asymmetry": 0.0, "isotope": "181Ta", "quadrupole_coupling_size_MHz": 350, "highest_NQR_line_MHz": 74.9}, "Ni1": {"Vzz_1e21_V_per_m2": -4.36, "asymmetry": 0.0, "isotope": "61Ni", "quadrupole_coupling_size_MHz": 17.1, "highest_NQR_line_MHz": 8.54}, "Ni2": {"Vzz_1e21_V_per_m2": -5.0, "asymmetry": 0.21, "isotope": "61Ni", "quadrupole_coupling_size_MHz": 19.6, "highest_NQR_line_MHz": 9.87}, "Ni3": {"Vzz_1e21_V_per_m2": -5.08, "asymmetry": 0.0, "isotope": "61Ni", "quadrupole_coupling_size_MHz": 19.9, "highest_NQR_line_MHz": 9.95}, "Ni4": {"Vzz_1e21_V_per_m2": -4.27, "asymmetry": 0.33, "isotope": "61Ni", "quadrupole_coupling_size_MHz": 16.7, "highest_NQR_line_MHz": 8.52}, "Sb": {"Vzz_1e21_V_per_m2": 2.66, "asymmetry": 0.0, "Vzz_axis": "along c", "isotope": "121Sb", "quadrupole_coupling_size_MHz": 34.9, "highest_NQR_line_MHz": 10.5}}}, "ground_state": {"method": "r²SCAN", "program": "our DFT code", "energy_above_hull_meV_per_atom": 30, "magnetic_order": "antiferromagnetic", "kind_of_order_is_decided_in_this_method": false}, "notes_on_the_results": {"notes": ["By Löwdin's projections, Sb's p orbital along the axis of Vzz holds 1.23 electrons, and the two across it 1.23 each on average. These counts move charge from anions to cations, so they compare only between sites with like neighbours, and to about 0.03 electron. In our tests an imbalance of under 0.2 electron followed the gradient poorly.", "At Ta, Ni1, Ni2, Ni3 and Ni4, a coarser mesh of k-points may change the gradient by up to a quarter, or by 0.04 × 10²¹ V/m² where it is small.", "The remaining notes are on the crystal's structure and ground state.", "The magnetic order is undecided, since the lowest states are too close to rank with confidence. DFT often gives a metal weak moments that the real one lacks, so this one's may not be real."]}, "run_times": {"this_property": ["Our DFT code, r²SCAN single point with electric field gradients, 2 runs (24 atoms, spin-polarised): 76 s (392 k-points) and 93 s (576 k-points) on 16 vCPUs (AMD EPYC).", "Our DFT code, r²SCAN single point (24 atoms, 392 k-points, spin-polarised): 99 s on 16 vCPUs (AMD EPYC).", "Together these used 71 vCPU-minutes."]}}